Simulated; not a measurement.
{"formula": "Sr3Rh2Pd2Sb4", "space_group": "P-3m1", "property": "band gap", "method": {"name": "HSE06, without phonons or spin–orbit coupling, but for the values that name the coupling", "program": "dft", "known_error": "In our tests HSE06 closed several narrow gaps, of up to 0.3 eV, and an optical one of 0.75 eV. A zero can also be false where the real crystal has a lower symmetry."}, "values": {"band_gap_eV": 0.0, "band_gap_with_spin_orbit_eV": 0.0}, "structure": {"cell": {"a": 4.451, "c": 16.618}, "sites": [["Sr", "1a", 0, 0, 0], ["Sr", "2c", 0, 0, 0.2744], ["Rh", "2d", "1/3", "2/3", 0.4398], ["Pd", "2d", "1/3", "2/3", 0.8588], ["Sb", "2d", "1/3", "2/3", 0.1381], ["Sb", "2d", "1/3", "2/3", 0.5926]], "relaxed_in": "r²SCAN+rVV10", "starting_structure": "a calculated one from the Alexandria database"}, "ground_state": {"method": "r²SCAN+rVV10", "program": "dft", "energy_above_hull_meV_per_atom": 82, "band_gap_eV": 0.0, "band_gap_with_spin_orbit_eV": 0.0, "magnetic_order": "none"}, "notes_on_the_results": {"notes": ["When HSE06 is made self-consistent with spin–orbit coupling, there is still no gap."]}, "run_times": {"this_property": ["HSE06 single point with band energies (11 atoms, 72 k-points, bands at 3 k-points): 68 s on 16 vCPUs (Intel Xeon).", "r²SCAN+SOC single point with band energies (11 atoms, 144 k-points, with a search for the band edges over many further k-points): 32 s on 16 vCPUs (AMD EPYC).", "HSE06+SOC single point with band energies (11 atoms, 72 k-points, bands at 2 k-points): 5.0 min on 32 vCPUs (AMD EPYC).", "r²SCAN single point, 2 runs (11 atoms): 8 s (36 k-points) and 24 s (363 k-points) on 4 vCPUs (AMD EPYC).", "r²SCAN single point with band energies (11 atoms, 225 k-points, bands at 111 k-points): 14 s on 16 vCPUs (AMD EPYC).", "Together these used 3.2 vCPU-hours."]}}